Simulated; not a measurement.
{"formula": "RbNaTiS3", "space_group": "Cmcm", "property": "Bader charges", "method": {"name": "r²SCAN+rVV10, with Bader's analysis of the density", "program": "our DFT code", "known_error": "In our tests on over 100 crystals, our DFT code's and VASP's mean charges of an element differed by 0.01 e in the median, and by about 0.3 e at most, in perchlorates, where our DFT code's match a calculation with all the electrons."}, "notes": ["Sites are numbered by element in the order of the structure's list, and are given only where an element's atoms differ by 0.05 e or more.", "A Bader charge is not an oxidation state: in a salt it's usually smaller, and in an alloy it also counts how the atoms share the space.", "Our own script averages the atoms' charges, and gives any maximum of the density on a bond between two like atoms of a non-metal or metalloid to those atoms.", "The remaining notes are on the crystal's structure and ground state.", "The gap in r²SCAN+rVV10 is typically 20 to 30% too narrow, by our tests."], "caution": "The crystal's structure or ground state is in some doubt; see the notes after the results.", "values": {"mean_charges_e": {"Rb": 0.84, "Na": 0.85, "Ti": 1.84, "S": -1.18}, "charges_of_unlike_sites_e": {"S1": -1.14, "S2": -1.2}, "mean_basin_volumes_Å3": {"Rb": 29.9, "Na": 9.1, "Ti": 9.6, "S": 34.9}}, "structure": {"cell": {"a": 7.096, "b": 12.939, "c": 6.684}, "sites": [["Rb", "4c", 0, 0.2519, 0.25], ["Na", "4c", 0, 0.5708, 0.25], ["Ti", "4c", 0, 0.9469, 0.25], ["S", "4c", 0, 0.7772, 0.25], ["S", "8e", 0.2238, 0, 0]], "relaxed_in": "r²SCAN+rVV10", "starting_structure": "a calculated one from the Alexandria database"}, "ground_state": {"method": "r²SCAN+rVV10", "program": "our DFT code", "energy_above_hull_meV_per_atom": 18, "magnetic_order": "none"}, "notes_on_the_results": {"notes": ["The remaining notes are on the crystal's structure and ground state.", "Another structure of this formula, one built by analogy with a form of RbNaTiO₃, in space group C2/c, lies 15 meV per atom below the crystal."]}, "run_times": {"this_property": ["Our DFT code, r²SCAN+rVV10 single point with Bader charges (12 atoms, 128 k-points): 33 s on 4 vCPUs (Intel Xeon)."]}}